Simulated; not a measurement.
{"material": "amorphous Si₆₄Al₃₆ oxide", "family": "silicate glasses and oxynitrides", "design": {"base": "Si", "second": "Al", "second_percent": 36, "third": null, "third_percent": 0, "fourth": null, "fourth_percent": 0, "nitrogen": 0}, "nominal_atomic_percent": {"Al": 12.77, "O": 64.54, "Si": 22.7}, "method": "One cell of this glass, which learned potentials quenched from the melt and DFT then relaxed. One cell's values scatter about the glass's. Springs kept the hot anions from pairing. So fast a quench leaves more disorder than a real glass has, and the composition may really crystallise or unmix. VASP then calculated the cells in r²SCAN+rVV10 at one k-point, without spin. A learned potential proposes how the ions follow a strain or a field, and directions in which it slides are pinned. That can leave one cell's modulus a fifth too high. The moduli are Voigt's averages, an upper bound. Neighbours are counted within 1.32 times the cation's usual distance to its three nearest anions, and their means are over the cations. The mean bond length averages each kind of bond's median. The formation energy is from the elements' crystals and molecules, with no correction. The electrons' responses are plain r²SCAN's. The spectrum is of independent electrons on a finer mesh, with the empty bands raised by HSE06's shift. Tauc's line is fitted where α is 30,000 to 200,000 per cm, and no gap is given where it ends well below the cells' lowest transitions. The index is at 633 nm, from ε∞ in a finite field, with that spectrum's dispersion.", "check_against_measurements": {"summary": "Against measurements on dense films and bulk glasses of oxides and oxynitrides, this method's mean error, and its root-mean-square error in a change, were: density 1% low and 5% (45 cases); Young's modulus 18% low and 21% (29 cases); index 1% high and 3% (34 cases); dielectric constant κ 3% low and 37% (76 cases); Tauc gap 13% low and 23% (31 cases, and 1 with no value). Over amorphous materials of all sorts, they were 1% high and 2% for 50 bond lengths, and 1% high and 13% for 53 coordination numbers. No formation energy or thermal conductivity was compared.", "properties": {"density": {"bar": "met", "least_change_taken_as_resolved": "12%"}, "Young's modulus": {"bar": "missed, with an error in a change of 21% (23% among films), against a bar of 11% and 64% for predicting no change", "least_change_taken_as_resolved": "26%"}, "refractive index": {"bar": "missed, with an error in a change of 4.1% among films, against a bar of 3.5% and 19% for predicting no change", "least_change_taken_as_resolved": "7%"}, "dielectric constant κ": {"bar": "missed, with an error in a change of 37% (45% among films), against a bar of 15% and 90% for predicting no change", "least_change_taken_as_resolved": "45%"}, "Tauc gap": {"bar": "missed, with an error in a change of 23%, against a bar of 9% and 39% for predicting no change", "least_change_taken_as_resolved": "26%"}, "mean bond length": {"bar": "missed, with an error in a change of 2.7% among films, against a bar of 2% and 22% for predicting no change", "least_change_taken_as_resolved": "4%"}, "mean coordination number": {"bar": "missed, with an error in a change of 13% (15% among films), against a bar of 10% and 69% for predicting no change", "least_change_taken_as_resolved": "17%"}}}, "atoms_in_the_cell": {"Al": 12, "O": 64, "Si": 23}, "density_g_per_cm3": 2.449, "youngs_modulus_gpa": 85.589, "mean_coordination": 4.057, "mean_bond_length_angstrom": 1.68, "formation_energy_ev_per_atom": -3.005, "bulk_modulus_gpa": 57.186, "shear_modulus_gpa": 34.221, "failures": [], "structure_from_the_learned_potential": {"cubic_cell_side_angstrom": 11.069, "positions_angstrom": {"Al": [[8.769, 2.898, 5.476], [6.854, 0.959, 5.744], [4.979, 10.715, 10.981], [2.121, 1.341, 1.129], [0.464, 10.693, 3.588], [3.026, 5.942, 4.419], [7.437, 9.399, 1.434], [5.132, 7.406, 5.516], [7.885, 8.797, 4.663], [10.869, 0.751, 6.803], [5.495, 7.721, 0.687], [6.335, 3.855, 7.436]], "O": [[8.107, 10.484, 8.746], [7.817, 7.027, 4.379], [0.866, 9.001, 3.642], [2.192, 3.598, 7.458], [9.81, 7.357, 10.419], [7.404, 7.72, 0.749], [8.331, 5.377, 0.15], [7.684, 10.284, 6.067], [10.441, 10.576, 9.942], [3.407, 5.193, 9.422], [3.297, 7.442, 5.53], [7.272, 5.34, 7.397], [7.248, 7.029, 9.416], [7.837, 1.153, 1.888], [3.944, 10.338, 5.708], [10.885, 5.238, 0.499], [10.111, 0.323, 2.979], [5.706, 9.495, 1.007], [4.362, 3.206, 0.086], [5.396, 6.747, 2.08], [6.929, 3.117, 0.388], [5.903, 8.803, 4.715], [2.482, 2.827, 1.844], [4.525, 4.277, 2.56], [2.983, 8.631, 7.875], [3.487, 1.866, 5.87], [5.744, 1.063, 10.49], [9.352, 3.229, 1.32], [5.887, 0.413, 4.35], [5.702, 7.341, 7.126], [2.855, 5.255, 0.844], [4.094, 9.892, 3.208], [0.196, 7.619, 1.49], [1.113, 1.281, 10.852], [5.932, 3.283, 8.996], [7.17, 2.74, 6.3], [4.86, 5.995, 4.429], [4.496, 9.732, 9.68], [8.949, 4.505, 4.891], [8.729, 1.458, 10.456], [9.644, 8.833, 4.909], [10.044, 2.106, 6.28], [2.477, 8.738, 1.637], [0.692, 0.937, 8.223], [2.683, 4.325, 4.929], [10.072, 10.02, 7.136], [8.202, 8.074, 7.313], [8.228, 1.373, 4.491], [3.254, 0.224, 7.976], [1.993, 6.619, 3.248], [6.963, 4.843, 3.263], [9.332, 5.637, 2.586], [5.647, 0.828, 7.024], [4.205, 7.249, 10.738], [1.849, 10.096, 9.733], [3.533, 0.114, 0.918], [0.841, 8.2, 6.364], [8.395, 10.104, 0.277], [7.891, 9.918, 3.12], [2.203, 6.166, 7.362], [1.511, 6.867, 10.358], [4.396, 4.34, 6.961], [0.464, 10.779, 5.4], [1.795, 0.169, 2.539]], "Si": [[0.773, 0.254, 9.664], [3.0, 6.217, 10.631], [5.524, 5.465, 2.989], [5.731, 2.666, 10.449], [2.298, 7.683, 6.821], [8.902, 10.946, 10.122], [4.126, 0.573, 6.689], [1.364, 7.913, 2.56], [3.012, 10.168, 2.1], [10.854, 9.275, 5.806], [8.439, 9.691, 7.39], [8.217, 2.228, 0.725], [9.472, 4.832, 1.189], [3.145, 3.392, 6.13], [3.173, 9.916, 8.837], [8.258, 6.887, 10.67], [3.557, 3.878, 1.317], [0.102, 6.79, 0.107], [4.998, 10.188, 4.488], [7.103, 6.889, 7.786], [8.314, 5.561, 3.87], [3.036, 4.902, 7.931], [8.534, 0.468, 3.166]]}}, "structure_relaxed_by_dft": {"cubic_cell_side_angstrom": 11.057, "positions_angstrom": {"Al": [[8.742, 2.896, 5.49], [6.842, 0.96, 5.733], [4.987, 10.704, 10.971], [2.133, 1.34, 1.125], [0.468, 10.69, 3.575], [3.027, 5.933, 4.408], [7.427, 9.396, 1.435], [5.131, 7.396, 5.506], [7.871, 8.796, 4.652], [10.851, 0.733, 6.8], [5.493, 7.71, 0.693], [6.306, 3.859, 7.42]], "O": [[8.102, 10.502, 8.722], [7.8, 7.02, 4.402], [0.869, 8.998, 3.636], [2.187, 3.583, 7.434], [9.801, 7.351, 10.397], [7.401, 7.719, 0.758], [8.323, 5.377, 0.169], [7.674, 10.267, 6.042], [10.427, 10.574, 9.936], [3.396, 5.174, 9.415], [3.298, 7.432, 5.515], [7.249, 5.338, 7.384], [7.234, 7.016, 9.414], [7.818, 1.167, 1.89], [3.934, 10.313, 5.706], [10.881, 5.236, 0.505], [10.098, 0.326, 2.974], [5.698, 9.484, 1.016], [4.339, 3.187, 0.078], [5.394, 6.739, 2.086], [6.909, 3.133, 0.389], [5.896, 8.794, 4.702], [2.481, 2.819, 1.859], [4.547, 4.255, 2.546], [2.984, 8.617, 7.868], [3.497, 1.852, 5.862], [5.756, 1.062, 10.483], [9.336, 3.236, 1.339], [5.868, 0.421, 4.343], [5.683, 7.346, 7.124], [2.861, 5.253, 0.851], [4.078, 9.882, 3.202], [0.189, 7.622, 1.486], [1.128, 1.288, 10.831], [5.916, 3.282, 8.979], [7.131, 2.745, 6.279], [4.862, 5.981, 4.428], [4.506, 9.716, 9.672], [8.95, 4.499, 4.906], [8.719, 1.478, 10.447], [9.63, 8.824, 4.891], [9.977, 2.075, 6.327], [2.477, 8.721, 1.62], [0.706, 0.915, 8.205], [2.699, 4.309, 4.905], [10.061, 10.008, 7.116], [8.185, 8.071, 7.32], [8.214, 1.376, 4.492], [3.255, 0.221, 7.982], [1.996, 6.612, 3.24], [6.972, 4.833, 3.265], [9.336, 5.649, 2.602], [5.651, 0.8, 7.022], [4.218, 7.233, 10.716], [1.848, 10.07, 9.733], [3.536, 0.112, 0.903], [0.843, 8.191, 6.35], [8.364, 10.107, 0.265], [7.877, 9.921, 3.114], [2.206, 6.154, 7.345], [1.516, 6.864, 10.347], [4.395, 4.326, 6.955], [0.465, 10.776, 5.386], [1.791, 0.166, 2.519]], "Si": [[0.779, 0.251, 9.656], [3.003, 6.21, 10.62], [5.529, 5.45, 2.989], [5.718, 2.667, 10.434], [2.3, 7.673, 6.808], [8.887, 10.953, 10.105], [4.126, 0.558, 6.691], [1.365, 7.905, 2.552], [3.007, 10.153, 2.083], [10.847, 9.263, 5.783], [8.426, 9.687, 7.375], [8.199, 2.245, 0.729], [9.471, 4.837, 1.206], [3.152, 3.381, 6.112], [3.174, 9.894, 8.837], [8.25, 6.883, 10.665], [3.554, 3.867, 1.32], [0.105, 6.788, 0.102], [4.985, 10.176, 4.478], [7.086, 6.886, 7.784], [8.316, 5.56, 3.884], [3.027, 4.888, 7.923], [8.521, 0.477, 3.163]]}}, "run_times": ["melt and quench on the learned potential PET-MAD-S 1.6 (with VASP's single points, to correct its pressure), 4 runs (96 to 104 atoms): 6,552 to 7,646 s each on 4 vCPUs (AMD EPYC).", "r²SCAN+rVV10 relaxation in VASP, 6 runs (96 to 104 atoms): 175 to 389 s each on 16 vCPUs (AMD EPYC, Intel Xeon).", "r²SCAN response to a field in VASP, 4 runs (96 to 104 atoms): 804 to 1,397 s each on 16 vCPUs (AMD EPYC, Intel Xeon).", "r²SCAN response to a field in VASP (again, by damped steps, as the Born charges had missed their sum rule), 3 runs (96 to 104 atoms): 1,145 to 2,626 s each on 16 vCPUs (AMD EPYC).", "r²SCAN+rVV10 force constants in VASP, 4 runs (96 to 104 atoms): 423 to 732 s each on 16 vCPUs (AMD EPYC, Intel Xeon).", "r²SCAN+rVV10 elastic constants in VASP, 6 runs (96 to 104 atoms): 600 to 1,135 s each on 16 vCPUs (AMD EPYC, Intel Xeon).", "HSE06 levels in VASP, 4 runs (96 to 104 atoms): 95 to 136 s each on 16 vCPUs (AMD EPYC).", "r²SCAN optical spectrum in VASP, 4 runs (96 to 104 atoms): 308 to 836 s each on 16 vCPUs (AMD EPYC).", "melt and quench on the learned potential PET-MAD-S 1.6, 2 runs (99 atoms): 3,842 to 4,016 s each on 4 vCPUs (AMD EPYC, Intel Xeon)."]}